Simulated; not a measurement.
{"series": "Thermal ALD from [CuI]3 and Al(CH3)3", "what_changes": "the film or its face", "about": "These values are gathered from the members' own records, and the series may have further members that aren't given here. A pair of members is compared in the methods that have both. The methods disagree on it if two put it in opposite orders, each by more than any stated margin, and it's otherwise too close to tell if one is within that margin. Signs are counted likewise. A percentage is null where the mean size is within the margin. Agreement between methods doesn't show that they're right.", "quantities": [{"quantity": "the lowest temperature at which the film grows, limited or not, in K", "methods_and_checks": ["Our own mean-field simulations of thermal ALD on one face of the film, every 25 °C from 50 to 650 °C, with rate constants from plane-wave DFT: rev-vdW-DF2's structures and vibrations, and each functional's single points. Doses are 10 Pa of the precursor for 2 s and 100 Pa of each co-reactant for 10 s. optB88-vdW is close kin to rev-vdW-DF2, and RPBE has no dispersion, which can give a molecule a false barrier to landing. The model has only the film's own surface and buries free carbon only where a quantity says so, so it can miss the decomposition that ends a real window. It assumes that by-products never return, so that an uphill cycle can run, that a dose of Si or B limits itself, and that just one layer of a compound film can react in a cycle, and mixes freely. It also assumes that H and a co-reactant's own species don't crowd the precursor's, though in DFT's layers they do. Many windows rest on that, so a note gives rev-vdW-DF2's value with shared crowding where it differs. Each cycle has its own list of steps, whose choice can change a carbon-bearing precursor's growth hundreds of times, and decide whether there is any. A full layer can jam, since a step's products need their whole size in it, which can give a false lack of growth. Growth can be very sensitive to those sizes: making one residue 7% smaller cut one cycle's a hundredfold, and giving fragments that differ only in H their own sizes, in place of one, moved some onsets by over 200 K, in several functionals alike. Growth counts as the film's where it's near its composition, the precursor doesn't go on depositing with its residues, and no one foreign solid stays favoured, with over one atom a nm² of its foreign elements on the face, through all the doses (in unlimited growth, the precursor's) of the last cycle, or of most of the last ones where they swing. One usually is after some dose, so a real film may be impure. Growth doesn't count as self-limited where a longer dose of the precursor, or of a co-reactant with Al or Zn, was found to raise the deposit steeply, to several layers. All four functionals put every checked deposition from a halide, a carbonyl or RuO4 too far uphill, by about half of its enthalpy's mean size, so a lack of growth, or etching, may be false even where they agree. This model missed our pass mark against published processes (70% of each outcome right, and temperatures within 50 K, better than guessing their median and 75% in order). So did an earlier version, whose cases guided its changes. It ran at its own doses, on flat faces, and is fitted to no case, but wasn't built blind to any. Growth counted, self-limited or not, at any temperature that the paper tried, unless one foreign solid stayed favoured. The figures are rev-vdW-DF2's. Its new cases are too few for a pass. Of 6 processes that grew the metal, it grew it in 3, but all of those are just old cases with one more dose. In 6 that grew an oxide or a nitride, it grew no metal, but nothing else either. For 7 precursors, its temperatures of decomposition were a mean 219 K from the published ones (42% of the absolute temperature; +162 K with its sign), or 120 K (23%; +40 K) if their carbon can become graphite, against 85 K for guessing their median. Many of the published ones are only upper bounds, and one is disputed. On the old cases, which are no test of the changes, it grew the metal in 19 of the 24 that did (RPBE in 4, and rev-vdW-DF2 in 2 if every adsorbate crowds every other), and wrongly in 3 of the 11 that didn't. It was off by 78 K (16%; +58 K) in 18 lowest reported temperatures of growth, against 47 K for guessing, and by 267 K (50%; +255 K) in 8 of decomposition, or 126 K (24%; +37 K) with graphite, against 86 K. Temperatures outside 50 to 650 °C count as those ends, and without graphite 9 of the 15 precursors didn't decompose below 650 °C. Most of the processes that grew the metal burn the ligands of Ru, Rh or Ir, and none confirms the model's growth from a chloride, or of a silicide or an aluminide. The model also missed our pass mark on published processes for Co, Cu, Ni, Pt, W and four nitrides, with no silicide or aluminide among them. They were listed beforehand, but the model was then changed after runs on closely related cycles, and a few weren't calculated. In rev-vdW-DF2 it grew the metal in 13 of 15 that did (7 if every adsorbate crowds every other, and 4 in RPBE), though two of those were only a Cu precursor's own decomposition. The count stayed at 13 until more of nitrogen's steps were added, which made it 14, but that came after these results had been seen, so the gain is no test. It grew the metal in just 2 of 12 more that had been set aside as poorer tests. It grew a conducting nitride in 2 of 10 that did, and only from 450 °C. Of 28 that gave an oxide, another nitride or nothing, it wrongly grew the conductor in 11 (4 with that crowding), and nothing in 14. With O₂ or O₃ as the only co-reactant, all 12 processes of Co, Cu, Ni and W really gave oxides, but it gave the metal in 7. It was off by a mean 122 K (23% of the absolute temperature; +89 K with its sign) in 11 lowest reported temperatures of growth, most of all on the nitrides, against 79 K for guessing their median. In 11 temperatures of decomposition, many only bounds and none on Cu or Ni, it was off by 264 K (51%; +264 K), or 135 K (26%; +84 K) with graphite, against 66 K. Those figures count as 650 °C the 2 that didn't grow below that, and the 7 that didn't decompose (1 with graphite)."], "members": [{"member": "Cu(111)", "note": "Perhaps lower in r²SCAN+rVV10. With shared crowding, 573 K. The model keeps such atoms on top, for another dose to remove, so a real film may be less pure, or that solid. For this halide the functionals may err downhill. rev-vdW-DF2's enthalpy of 1/4 [CuI]4(g) → Cu(s) + 1/2 I2(g) at 25 °C is 0.16 eV, 62% under ωB97M-V's 0.42 (which uses the metal's measured sublimation), and optB88-vdW's is near it. So their growth, above all by the precursor alone, may be false or begin too cold. The model doesn't let it, so any growth there may be false. At 350 °C in rev-vdW-DF2; 300 to 325 °C in r²SCAN+rVV10; 350 °C in optB88-vdW growth counts as unlimited only because it's over 30 atoms a nm². It may be saturated, since one layer of Al can reduce about 70 of a monohalide.", "rev-vdW-DF2": 373.0, "r²SCAN+rVV10": 323.0, "optB88-vdW": 373.0, "RPBE": 548.0}, {"member": "η₂-CuAl(001)", "note": "None up to 923 K in rev-vdW-DF2, r²SCAN+rVV10, optB88-vdW and RPBE. The cycles already deposit from 898 K in r²SCAN+rVV10 (solid C) and 648 K in RPBE (solid C), and only the favouring of that solid keeps this from counting. How much of it would form wasn't calculated. For this halide the functionals may err downhill. rev-vdW-DF2's enthalpy of 1/4 [CuI]4(g) → Cu(s) + 1/2 I2(g) at 25 °C is 0.16 eV, 62% under ωB97M-V's 0.42 (which uses the metal's measured sublimation), and optB88-vdW's is near it. So their growth, above all by the precursor alone, may be false or begin too cold. Any metal from the precursor by itself grows at this compound face's rates, though it would soon cover the face, so such growth may be false. The model doesn't let it, so any growth there may be false. Near or below the simulated amounts of CH3* and C*, DFT's layers rebuild the face or react, so their saturation is unsure, and a real face may go on reacting."}, {"member": "θ-CuAl₂(001)", "note": "None up to 923 K in rev-vdW-DF2, optB88-vdW and RPBE. For this halide the functionals may err downhill. rev-vdW-DF2's enthalpy of 1/4 [CuI]4(g) → Cu(s) + 1/2 I2(g) at 25 °C is 0.16 eV, 62% under ωB97M-V's 0.42 (which uses the metal's measured sublimation), and optB88-vdW's is near it. So their growth, above all by the precursor alone, may be false or begin too cold. Any metal from the precursor by itself grows at this compound face's rates, though it would soon cover the face, so such growth may be false. The model doesn't let it, so any growth there may be false. Growth counts as self-limited at 225 to 300 °C in r²SCAN+rVV10, though it's unlimited at a lower temperature. Only thresholds tell the two apart, so it may still rise in step with the dose. Near or below the simulated amounts of Cu*, CH3* and CH*, DFT's layers rebuild the face or react, so their saturation is unsure, and a real face may go on reacting.", "r²SCAN+rVV10": 698.0}, {"member": "θ-CuAl₂(101)", "note": "None up to 923 K in rev-vdW-DF2, r²SCAN+rVV10 and optB88-vdW. The cycles already deposit from 923 K in rev-vdW-DF2 (solid C) and 798 K in r²SCAN+rVV10 (solid C), and only the favouring of that solid keeps this from counting. How much of it would form wasn't calculated. For this halide the functionals may err downhill. rev-vdW-DF2's enthalpy of 1/4 [CuI]4(g) → Cu(s) + 1/2 I2(g) at 25 °C is 0.16 eV, 62% under ωB97M-V's 0.42 (which uses the metal's measured sublimation), and optB88-vdW's is near it. So their growth, above all by the precursor alone, may be false or begin too cold. Any metal from the precursor by itself grows at this compound face's rates, though it would soon cover the face, so such growth may be false. The model doesn't let it, so any growth there may be false. Near or below the simulated amounts of Cu* and I*, DFT's layers rebuild the face or react, so their saturation is unsure, and a real face may go on reacting.", "RPBE": 698.0}]}, {"quantity": "the lowest temperature at which the precursor by itself goes on depositing its metal, or a carbide, nitride, oxide or phosphide of it, in K", "methods_and_checks": ["Our own mean-field simulations of thermal ALD on one face of the film, every 25 °C from 50 to 650 °C, with rate constants from plane-wave DFT: rev-vdW-DF2's structures and vibrations, and each functional's single points. Doses are 10 Pa of the precursor for 2 s and 100 Pa of each co-reactant for 10 s. optB88-vdW is close kin to rev-vdW-DF2, and RPBE has no dispersion, which can give a molecule a false barrier to landing. The model has only the film's own surface and buries free carbon only where a quantity says so, so it can miss the decomposition that ends a real window. It assumes that by-products never return, so that an uphill cycle can run, that a dose of Si or B limits itself, and that just one layer of a compound film can react in a cycle, and mixes freely. It also assumes that H and a co-reactant's own species don't crowd the precursor's, though in DFT's layers they do. Many windows rest on that, so a note gives rev-vdW-DF2's value with shared crowding where it differs. Each cycle has its own list of steps, whose choice can change a carbon-bearing precursor's growth hundreds of times, and decide whether there is any. A full layer can jam, since a step's products need their whole size in it, which can give a false lack of growth. Growth can be very sensitive to those sizes: making one residue 7% smaller cut one cycle's a hundredfold, and giving fragments that differ only in H their own sizes, in place of one, moved some onsets by over 200 K, in several functionals alike. Growth counts as the film's where it's near its composition, the precursor doesn't go on depositing with its residues, and no one foreign solid stays favoured, with over one atom a nm² of its foreign elements on the face, through all the doses (in unlimited growth, the precursor's) of the last cycle, or of most of the last ones where they swing. One usually is after some dose, so a real film may be impure. Growth doesn't count as self-limited where a longer dose of the precursor, or of a co-reactant with Al or Zn, was found to raise the deposit steeply, to several layers. All four functionals put every checked deposition from a halide, a carbonyl or RuO4 too far uphill, by about half of its enthalpy's mean size, so a lack of growth, or etching, may be false even where they agree. This model missed our pass mark against published processes (70% of each outcome right, and temperatures within 50 K, better than guessing their median and 75% in order). So did an earlier version, whose cases guided its changes. It ran at its own doses, on flat faces, and is fitted to no case, but wasn't built blind to any. Growth counted, self-limited or not, at any temperature that the paper tried, unless one foreign solid stayed favoured. The figures are rev-vdW-DF2's. Its new cases are too few for a pass. Of 6 processes that grew the metal, it grew it in 3, but all of those are just old cases with one more dose. In 6 that grew an oxide or a nitride, it grew no metal, but nothing else either. For 7 precursors, its temperatures of decomposition were a mean 219 K from the published ones (42% of the absolute temperature; +162 K with its sign), or 120 K (23%; +40 K) if their carbon can become graphite, against 85 K for guessing their median. Many of the published ones are only upper bounds, and one is disputed. On the old cases, which are no test of the changes, it grew the metal in 19 of the 24 that did (RPBE in 4, and rev-vdW-DF2 in 2 if every adsorbate crowds every other), and wrongly in 3 of the 11 that didn't. It was off by 78 K (16%; +58 K) in 18 lowest reported temperatures of growth, against 47 K for guessing, and by 267 K (50%; +255 K) in 8 of decomposition, or 126 K (24%; +37 K) with graphite, against 86 K. Temperatures outside 50 to 650 °C count as those ends, and without graphite 9 of the 15 precursors didn't decompose below 650 °C. Most of the processes that grew the metal burn the ligands of Ru, Rh or Ir, and none confirms the model's growth from a chloride, or of a silicide or an aluminide. The model also missed our pass mark on published processes for Co, Cu, Ni, Pt, W and four nitrides, with no silicide or aluminide among them. They were listed beforehand, but the model was then changed after runs on closely related cycles, and a few weren't calculated. In rev-vdW-DF2 it grew the metal in 13 of 15 that did (7 if every adsorbate crowds every other, and 4 in RPBE), though two of those were only a Cu precursor's own decomposition. The count stayed at 13 until more of nitrogen's steps were added, which made it 14, but that came after these results had been seen, so the gain is no test. It grew the metal in just 2 of 12 more that had been set aside as poorer tests. It grew a conducting nitride in 2 of 10 that did, and only from 450 °C. Of 28 that gave an oxide, another nitride or nothing, it wrongly grew the conductor in 11 (4 with that crowding), and nothing in 14. With O₂ or O₃ as the only co-reactant, all 12 processes of Co, Cu, Ni and W really gave oxides, but it gave the metal in 7. It was off by a mean 122 K (23% of the absolute temperature; +89 K with its sign) in 11 lowest reported temperatures of growth, most of all on the nitrides, against 79 K for guessing their median. In 11 temperatures of decomposition, many only bounds and none on Cu or Ni, it was off by 264 K (51%; +264 K), or 135 K (26%; +84 K) with graphite, against 66 K. Those figures count as 650 °C the 2 that didn't grow below that, and the 7 that didn't decompose (1 with graphite)."], "members": [{"member": "Cu(111)", "note": "For this halide the functionals may err downhill. rev-vdW-DF2's enthalpy of 1/4 [CuI]4(g) → Cu(s) + 1/2 I2(g) at 25 °C is 0.16 eV, 62% under ωB97M-V's 0.42 (which uses the metal's measured sublimation), and optB88-vdW's is near it. So their growth, above all by the precursor alone, may be false or begin too cold. The model doesn't let it, so any growth there may be false.", "rev-vdW-DF2": 598.0, "r²SCAN+rVV10": 673.0, "optB88-vdW": 598.0, "RPBE": 548.0}, {"member": "η₂-CuAl(001)", "note": "For this halide the functionals may err downhill. rev-vdW-DF2's enthalpy of 1/4 [CuI]4(g) → Cu(s) + 1/2 I2(g) at 25 °C is 0.16 eV, 62% under ωB97M-V's 0.42 (which uses the metal's measured sublimation), and optB88-vdW's is near it. So their growth, above all by the precursor alone, may be false or begin too cold. Any metal from the precursor by itself grows at this compound face's rates, though it would soon cover the face, so such growth may be false. The model doesn't let it, so any growth there may be false.", "rev-vdW-DF2": 348.0, "r²SCAN+rVV10": 398.0, "optB88-vdW": 373.0, "RPBE": 498.0}, {"member": "θ-CuAl₂(001)", "note": "For this halide the functionals may err downhill. rev-vdW-DF2's enthalpy of 1/4 [CuI]4(g) → Cu(s) + 1/2 I2(g) at 25 °C is 0.16 eV, 62% under ωB97M-V's 0.42 (which uses the metal's measured sublimation), and optB88-vdW's is near it. So their growth, above all by the precursor alone, may be false or begin too cold. Any metal from the precursor by itself grows at this compound face's rates, though it would soon cover the face, so such growth may be false. The model doesn't let it, so any growth there may be false. Near or below the simulated amounts of Cu*, DFT's layers rebuild the face or react, so their saturation is unsure, and a real face may go on reacting.", "rev-vdW-DF2": 398.0, "r²SCAN+rVV10": 498.0, "optB88-vdW": 398.0, "RPBE": 498.0}, {"member": "θ-CuAl₂(101)", "note": "Perhaps lower in rev-vdW-DF2 and r²SCAN+rVV10. For this halide the functionals may err downhill. rev-vdW-DF2's enthalpy of 1/4 [CuI]4(g) → Cu(s) + 1/2 I2(g) at 25 °C is 0.16 eV, 62% under ωB97M-V's 0.42 (which uses the metal's measured sublimation), and optB88-vdW's is near it. So their growth, above all by the precursor alone, may be false or begin too cold. Any metal from the precursor by itself grows at this compound face's rates, though it would soon cover the face, so such growth may be false. The model doesn't let it, so any growth there may be false. Near or below the simulated amounts of Cu* and I*, DFT's layers rebuild the face or react, so their saturation is unsure, and a real face may go on reacting.", "rev-vdW-DF2": 323.0, "r²SCAN+rVV10": 323.0, "optB88-vdW": 348.0, "RPBE": 498.0}], "agreement": {"margin": 25.0, "all methods but RPBE": {"on_each_member's_sign": {"agree": 4, "disagree": 0}, "on_each_pair's_order": {"agree": 4, "disagree": 0, "too_close_to_tell": 2}}, "all methods": {"on_each_member's_sign": {"agree": 4, "disagree": 0}, "on_each_pair's_order": {"agree": 3, "disagree": 0, "too_close_to_tell": 3}}, "r²SCAN+rVV10 against rev-vdW-DF2": {"on_each_member's_sign": {"agree": 4, "disagree": 0}, "on_each_pair's_order": {"agree": 5, "disagree": 0, "too_close_to_tell": 1}, "mean_difference": 56.2, "mean_absolute_difference_as_percent_of_the_mean_size": 13.5, "mean_absolute_difference_in_changes_between_members_as_percent_of_their_mean_size": 37.1}, "optB88-vdW against rev-vdW-DF2": {"on_each_member's_sign": {"agree": 4, "disagree": 0}, "on_each_pair's_order": {"agree": 4, "disagree": 0, "too_close_to_tell": 2}, "mean_difference": 12.5, "mean_absolute_difference_as_percent_of_the_mean_size": 3.0, "mean_absolute_difference_in_changes_between_members_as_percent_of_their_mean_size": 11.4}, "RPBE against rev-vdW-DF2": {"on_each_member's_sign": {"agree": 4, "disagree": 0}, "on_each_pair's_order": {"agree": 3, "disagree": 0, "too_close_to_tell": 3}, "mean_difference": 93.8, "mean_absolute_difference_as_percent_of_the_mean_size": 28.5, "mean_absolute_difference_in_changes_between_members_as_percent_of_their_mean_size": 82.9}}}, {"quantity": "the width of the film's window of self-limited growth up to 400 °C, in K (25 for each temperature in it)", "methods_and_checks": ["Our own mean-field simulations of thermal ALD on one face of the film, every 25 °C from 50 to 650 °C, with rate constants from plane-wave DFT: rev-vdW-DF2's structures and vibrations, and each functional's single points. Doses are 10 Pa of the precursor for 2 s and 100 Pa of each co-reactant for 10 s. optB88-vdW is close kin to rev-vdW-DF2, and RPBE has no dispersion, which can give a molecule a false barrier to landing. The model has only the film's own surface and buries free carbon only where a quantity says so, so it can miss the decomposition that ends a real window. It assumes that by-products never return, so that an uphill cycle can run, that a dose of Si or B limits itself, and that just one layer of a compound film can react in a cycle, and mixes freely. It also assumes that H and a co-reactant's own species don't crowd the precursor's, though in DFT's layers they do. Many windows rest on that, so a note gives rev-vdW-DF2's value with shared crowding where it differs. Each cycle has its own list of steps, whose choice can change a carbon-bearing precursor's growth hundreds of times, and decide whether there is any. A full layer can jam, since a step's products need their whole size in it, which can give a false lack of growth. Growth can be very sensitive to those sizes: making one residue 7% smaller cut one cycle's a hundredfold, and giving fragments that differ only in H their own sizes, in place of one, moved some onsets by over 200 K, in several functionals alike. Growth counts as the film's where it's near its composition, the precursor doesn't go on depositing with its residues, and no one foreign solid stays favoured, with over one atom a nm² of its foreign elements on the face, through all the doses (in unlimited growth, the precursor's) of the last cycle, or of most of the last ones where they swing. One usually is after some dose, so a real film may be impure. Growth doesn't count as self-limited where a longer dose of the precursor, or of a co-reactant with Al or Zn, was found to raise the deposit steeply, to several layers. All four functionals put every checked deposition from a halide, a carbonyl or RuO4 too far uphill, by about half of its enthalpy's mean size, so a lack of growth, or etching, may be false even where they agree. This model missed our pass mark against published processes (70% of each outcome right, and temperatures within 50 K, better than guessing their median and 75% in order). So did an earlier version, whose cases guided its changes. It ran at its own doses, on flat faces, and is fitted to no case, but wasn't built blind to any. Growth counted, self-limited or not, at any temperature that the paper tried, unless one foreign solid stayed favoured. The figures are rev-vdW-DF2's. Its new cases are too few for a pass. Of 6 processes that grew the metal, it grew it in 3, but all of those are just old cases with one more dose. In 6 that grew an oxide or a nitride, it grew no metal, but nothing else either. For 7 precursors, its temperatures of decomposition were a mean 219 K from the published ones (42% of the absolute temperature; +162 K with its sign), or 120 K (23%; +40 K) if their carbon can become graphite, against 85 K for guessing their median. Many of the published ones are only upper bounds, and one is disputed. On the old cases, which are no test of the changes, it grew the metal in 19 of the 24 that did (RPBE in 4, and rev-vdW-DF2 in 2 if every adsorbate crowds every other), and wrongly in 3 of the 11 that didn't. It was off by 78 K (16%; +58 K) in 18 lowest reported temperatures of growth, against 47 K for guessing, and by 267 K (50%; +255 K) in 8 of decomposition, or 126 K (24%; +37 K) with graphite, against 86 K. Temperatures outside 50 to 650 °C count as those ends, and without graphite 9 of the 15 precursors didn't decompose below 650 °C. Most of the processes that grew the metal burn the ligands of Ru, Rh or Ir, and none confirms the model's growth from a chloride, or of a silicide or an aluminide. The model also missed our pass mark on published processes for Co, Cu, Ni, Pt, W and four nitrides, with no silicide or aluminide among them. They were listed beforehand, but the model was then changed after runs on closely related cycles, and a few weren't calculated. In rev-vdW-DF2 it grew the metal in 13 of 15 that did (7 if every adsorbate crowds every other, and 4 in RPBE), though two of those were only a Cu precursor's own decomposition. The count stayed at 13 until more of nitrogen's steps were added, which made it 14, but that came after these results had been seen, so the gain is no test. It grew the metal in just 2 of 12 more that had been set aside as poorer tests. It grew a conducting nitride in 2 of 10 that did, and only from 450 °C. Of 28 that gave an oxide, another nitride or nothing, it wrongly grew the conductor in 11 (4 with that crowding), and nothing in 14. With O₂ or O₃ as the only co-reactant, all 12 processes of Co, Cu, Ni and W really gave oxides, but it gave the metal in 7. It was off by a mean 122 K (23% of the absolute temperature; +89 K with its sign) in 11 lowest reported temperatures of growth, most of all on the nitrides, against 79 K for guessing their median. In 11 temperatures of decomposition, many only bounds and none on Cu or Ni, it was off by 264 K (51%; +264 K), or 135 K (26%; +84 K) with graphite, against 66 K. Those figures count as 650 °C the 2 that didn't grow below that, and the 7 that didn't decompose (1 with graphite)."], "members": [{"member": "Cu(111)", "note": "With shared crowding, 50 K. The model keeps such atoms on top, for another dose to remove, so a real film may be less pure, or that solid. For this halide the functionals may err downhill. rev-vdW-DF2's enthalpy of 1/4 [CuI]4(g) → Cu(s) + 1/2 I2(g) at 25 °C is 0.16 eV, 62% under ωB97M-V's 0.42 (which uses the metal's measured sublimation), and optB88-vdW's is near it. So their growth, above all by the precursor alone, may be false or begin too cold. The model doesn't let it, so any growth there may be false. At 350 °C in rev-vdW-DF2; 300 to 325 °C in r²SCAN+rVV10; 350 °C in optB88-vdW growth counts as unlimited only because it's over 30 atoms a nm². It may be saturated, since one layer of Al can reduce about 70 of a monohalide.", "RPBE": 0.0}, {"member": "η₂-CuAl(001)", "note": "For this halide the functionals may err downhill. rev-vdW-DF2's enthalpy of 1/4 [CuI]4(g) → Cu(s) + 1/2 I2(g) at 25 °C is 0.16 eV, 62% under ωB97M-V's 0.42 (which uses the metal's measured sublimation), and optB88-vdW's is near it. So their growth, above all by the precursor alone, may be false or begin too cold. Any metal from the precursor by itself grows at this compound face's rates, though it would soon cover the face, so such growth may be false. The model doesn't let it, so any growth there may be false. Near or below the simulated amounts of CH3* and C*, DFT's layers rebuild the face or react, so their saturation is unsure, and a real face may go on reacting.", "rev-vdW-DF2": 0.0, "r²SCAN+rVV10": 0.0, "optB88-vdW": 0.0, "RPBE": 0.0}, {"member": "θ-CuAl₂(001)", "note": "For this halide the functionals may err downhill. rev-vdW-DF2's enthalpy of 1/4 [CuI]4(g) → Cu(s) + 1/2 I2(g) at 25 °C is 0.16 eV, 62% under ωB97M-V's 0.42 (which uses the metal's measured sublimation), and optB88-vdW's is near it. So their growth, above all by the precursor alone, may be false or begin too cold. Any metal from the precursor by itself grows at this compound face's rates, though it would soon cover the face, so such growth may be false. The model doesn't let it, so any growth there may be false. Growth counts as self-limited at 225 to 300 °C in r²SCAN+rVV10, though it's unlimited at a lower temperature. Only thresholds tell the two apart, so it may still rise in step with the dose. Near or below the simulated amounts of Cu*, CH3* and CH*, DFT's layers rebuild the face or react, so their saturation is unsure, and a real face may go on reacting.", "rev-vdW-DF2": 0.0, "r²SCAN+rVV10": 0.0, "optB88-vdW": 0.0, "RPBE": 0.0}, {"member": "θ-CuAl₂(101)", "note": "For this halide the functionals may err downhill. rev-vdW-DF2's enthalpy of 1/4 [CuI]4(g) → Cu(s) + 1/2 I2(g) at 25 °C is 0.16 eV, 62% under ωB97M-V's 0.42 (which uses the metal's measured sublimation), and optB88-vdW's is near it. So their growth, above all by the precursor alone, may be false or begin too cold. Any metal from the precursor by itself grows at this compound face's rates, though it would soon cover the face, so such growth may be false. The model doesn't let it, so any growth there may be false. Near or below the simulated amounts of Cu* and I*, DFT's layers rebuild the face or react, so their saturation is unsure, and a real face may go on reacting.", "rev-vdW-DF2": 0.0, "r²SCAN+rVV10": 0.0, "optB88-vdW": 0.0, "RPBE": 0.0}]}]}